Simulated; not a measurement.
{"subject": "A step of wet etching: the Si–C bond of Si(OH)₂F–CH₂SiH₃, attacked in water by peracetic acid, as an oxidant, with 3 further water molecules", "context": "The cluster is a free molecule that stands for one site of SiC or SiCO, with no lattice to hold it. The etchant is met in mixtures of HF, H₂O₂ and acetic acid. Clusters and etchants are crossed systematically, so this needn't be a workable etch, and one step's rate isn't a film's etch rate.", "cluster_smiles": "O[Si:1](O)(F)[CH2:2][SiH3]", "etchant_smiles": "[OH:3][O:4]C(C)=O", "numbered_atoms": "1 is the centre, 2 leaves it, and 3 or an atom like it attacks, and parts from 4. Protons on N, O, S and halogens are free to move, so the names are of the starting forms.", "total_charge": 0, "method": {"search": "A learned potential (OrbMol-v2), with a correction for the solvent that we fitted to DFT, searched at random for the complexes, intermediates and saddles, with protons passing directly or by way of the other molecules. It kept only paths on which the named etchant breaks the named bond, though a water may bind the centre too, and which leave the cluster's other bonds whole. So an attack by another of the molecules, on another bond or on a capping group may be faster. Most of that search ran on a quicker network that we taught to copy the potential, which then refined the lowest. All structures are closed shells, so no path by way of radicals, or of the solid's own electrons and holes, was searched.", "structures_and_vibrations": "B3LYP-D4 in PySCF, in a C-PCM continuum of water with SMD's radii (but at least 2 Å for metals), then converged the lowest candidates, followed each saddle downhill to both its ends by relaxations in short steps, and gave the vibrations, by differences of its forces. Its basis is def2-SVP on H to F, and def2-TZVP on heavier atoms without the main groups' f functions, with diffuse functions on N, chalcogens and halogens. Every structure, vibration and energy here is from DFT or beyond. ", "energies": "Final energies are single points by PySCF, in the def2-TZVPD basis with density fitting, in SMD's continuum of water at 25 °C, with SMD18's radii for Br and I and at least 2 Å for each metal. Elements past Kr have def2's scalar-relativistic core potentials, and there is no other relativity, no spin–orbit coupling and no counterpoise correction. The second continuum is C-PCM, with 1.2 times the van der Waals radii (1.32 Å for H, and at least 2.4 Å for metals) and no surface tensions. The values in a vacuum are on the same structures. There most ions with two or more negative charges don't bind their last electrons, which only the basis holds in. CCSD(T) is a composite estimate of its basis limit in a vacuum, with ωB97M-V's solvation energy added: Hartree–Fock in quadruple zeta, MP2's correlation extrapolated from triple and quadruple zeta (both by PySCF), and Psi4's DLPNO-CCSD(T) less its local MP2 in triple zeta, with its normal cut-offs, but for a tight one on pairs and looser ones on triples. The bases are jun-cc-pV(n+d)Z for H, B to F and Al to Cl, cc-pwCVnZ for the d block, and aug-cc-pwCVnZ less its highest diffuse shell for the heavier p block, with core potentials from Cu on. The d block's outer cores and the heavier p block's d shells are correlated, and other cores are frozen. On 14 small reactions of ours, the local approximation was 0.014 eV (0.6% of their mean size) from canonical CCSD(T) on average, and at most 0.04 eV (3%), and bound every complex a little too weakly.", "charges_and_bond_orders": "Charges, Wiberg's bond orders (both in intrinsic atomic orbitals) and frontier levels are ωB97M-V's in SMD. Atoms are numbered by their lines in that point's own structure, and angles are in degrees.", "free_energies": "A free energy adds to each method's energy the zero-point and thermal terms of a rigid rotor and harmonic oscillator, with Grimme's free-rotor entropy for soft modes, at 1 mol/L. Each state is the lowest arrangement that was found for it, with no symmetry number or entropy of conformers, so values are for one bond. Changes of conformer and of hydrogen bonds, the moves of protons away from an intermediate's centre or within the reactants' and products' complexes, and a metal's uptake of water are all taken to be fast.", "barriers_and_rates": "The barrier is the largest rise in free energy along the path, from the separate reactants, their complex, or any intermediate that is reached before that rise's top. B3LYP-D4, with estimated thermal terms, judges which minima off the path are so reached. But where such a minimum seemed deep enough to raise the barrier, and its way in lay within about 30 kJ/mol of that top, ωB97M-V at 25 °C settles it for all methods. Every method's barrier is along the path that is lowest by ωB97M-V, which needn't be its own lowest. Rates are Eyring's, with no tunnelling or recrossing. The continuum is that of pure water at 25 °C at every temperature, which is a rough stand-in for a hot or concentrated bath, and its own entropy is counted in the energy. Bringing molecules together costs a gas's entropy here, so a barrier from the separate reactants probably grows too fast with temperature, by roughly 15 kJ/mol in 100 K, and these rates give no reliable activation energy."}, "known_errors": "These calculations missed their check against measurements, in every method. On 31 measured rates of molecules in water, ωB97M-V's barriers are 13 kJ/mol (17%) off on average, which is over a hundredfold in rate. It orders 49 of 53 clearly different pairs of molecules' rates rightly, but its differences are about as far off as the measured ones are large. Against 19 etch rates of Si, Ge and their compounds, each taken as one site's barrier, it's 27 kJ/mol (30%) off, and orders only 16 of 21 clear pairs rightly, so it doesn't predict selectivities. Its 22 activation energies are 30 kJ/mol (51%) too low on average. No molecule tested an oxidation, fluoride's attack on Si, or any bond of Si or Ge but Si–O, and nothing tested HfO₂, ZrO₂, a low-k film or any III–V compound but AlN. In our oxidations by peroxides, ωB97M-V is on average 14 kJ/mol (about 12% of the barrier) above CCSD(T) at 100 highest saddles whose O–O is over 1.7 Å, by up to 49, but on average level with it at 292 shorter ones. So a barrier with a long O–O is probably too high, and its choice between two mechanisms with unlike O–O lengths is unreliable. The products' complex is the lowest oxidised form that was found, which may lie further steps beyond the last saddle. In our own tests, three new searches in place of the one, with an earlier and less thorough way of following them up, moved 102 barriers by 4 kJ/mol (6%) on average, 13 of them by over 10, and by at most 26. Converging and vibrating the structures again in a triple-zeta basis on every atom moved 21 smaller cases' barriers by 1.2 kJ/mol (1.4%) on average, and by at most 4. The forces leave out the grid's response. Adding it, on a finer grid, moved 34 structures' free energies by 0.3 kJ/mol on average (0.4% of a typical barrier), and by at most 3.", "separate_reactants": {"about": "The zero of every level is the cluster alone at 1 mol/L, and the etchant together with its waters at 1 mol/L, each in the continuum.", "cluster": {"centre": "Si2", "centre's_charge": 1.91, "centre's_neighbours": [{"atoms": "Si2–C5", "group": "CH₂(Si), which leaves", "length_ang": 1.829, "bond_order": 0.81, "charge": -1.15}, {"atoms": "Si2–O1", "group": "OH", "length_ang": 1.635, "bond_order": 0.77, "charge": -0.91, "hydrogen_bonds_accepted": 0, "angle_from_the_leaving_atom": 110}, {"atoms": "Si2–O3", "group": "OH", "length_ang": 1.635, "bond_order": 0.77, "charge": -0.91, "hydrogen_bonds_accepted": 0, "angle_from_the_leaving_atom": 109}, {"atoms": "Si2–F4", "group": "F", "length_ang": 1.624, "bond_order": 0.62, "charge": -0.59, "hydrogen_bonds_accepted": 0, "angle_from_the_leaving_atom": 110}], "highest_filled_eV": -11.272, "lowest_empty_eV": 0.721}, "etchant_with_its_waters": {"molecules": "C₂H₄O₃ + 3 H₂O", "highest_filled_eV": -11.032}}, "mechanism": "oxidation in several steps", "lowest_path_found": [{"point": "the reactants' complex", "molecules": "Si₂CH₇O₂F + C₂H₄O₃ + 3 H₂O", "free_energy_at_25_C_kJ_per_mol": {"ωB97M-V": 16.4, "PBE0-D3(BJ)": 13.5, "r²SCAN-D4": 12.2, "LC-ωPBE-D3(BJ)": 17.4, "ωB97M-V in C-PCM": 20.9}, "energy_without_thermal_terms_by_ωB97M-V_kJ_per_mol": -45.3, "centre": "Si2", "centre's_charge": 1.89, "centre's_neighbours": [{"atoms": "Si2–C5", "group": "CH₂(Si), which leaves", "length_ang": 1.835, "bond_order": 0.8, "charge": -1.14}, {"atoms": "Si2–O1", "group": "OH", "length_ang": 1.625, "bond_order": 0.8, "charge": -0.93, "hydrogen_bonds_accepted": 0, "angle_from_the_leaving_atom": 109}, {"atoms": "Si2–O3", "group": "OH", "length_ang": 1.638, "bond_order": 0.75, "charge": -0.9, "hydrogen_bonds_accepted": 1, "angle_from_the_leaving_atom": 111}, {"atoms": "Si2–F4", "group": "F", "length_ang": 1.628, "bond_order": 0.61, "charge": -0.59, "hydrogen_bonds_accepted": 0, "angle_from_the_leaving_atom": 110}]}, {"point": "saddle 1", "what": "Between the two ends of its descents, Si2–O7 forms and H27 moves from O7 to O12.", "unstable_mode_per_cm": "417i", "that_mode_mostly_changes": ["O12–H27", "O7–H27"], "free_energy_at_25_C_kJ_per_mol": {"ωB97M-V": 59.8, "PBE0-D3(BJ)": 59.9, "r²SCAN-D4": 50.1, "LC-ωPBE-D3(BJ)": 60.2, "ωB97M-V in C-PCM": 72.5}, "energy_without_thermal_terms_by_ωB97M-V_kJ_per_mol": 3.4, "note": "By ωB97M-V, with the thermal terms, it lies under a neighbouring minimum, and so is no barrier from that side.", "centre": "Si2", "centre's_charge": 1.84, "centre's_neighbours": [{"atoms": "Si2–C5", "group": "CH₂(Si), which leaves", "length_ang": 1.859, "bond_order": 0.76, "charge": -1.13}, {"atoms": "Si2–O1", "group": "OH", "length_ang": 1.657, "bond_order": 0.74, "charge": -0.9, "hydrogen_bonds_accepted": 0, "angle_from_the_leaving_atom": 120}, {"atoms": "Si2–O3", "group": "OH", "length_ang": 1.672, "bond_order": 0.71, "charge": -0.87, "hydrogen_bonds_accepted": 1, "angle_from_the_leaving_atom": 119}, {"atoms": "Si2–F4", "group": "F", "length_ang": 1.673, "bond_order": 0.54, "charge": -0.63, "hydrogen_bonds_accepted": 0, "angle_from_the_leaving_atom": 98}, {"atoms": "Si2–O7", "group": "OH(O)", "length_ang": 2.133, "bond_order": 0.26, "charge": -0.42, "hydrogen_bonds_accepted": 0, "angle_from_the_leaving_atom": 83}], "other_changing_bonds": [{"atoms": "O7–H27", "length_ang": 1.184, "bond_order": 0.44}, {"atoms": "O12–H27", "length_ang": 1.233, "bond_order": 0.4}], "other_imaginary_modes_counted_as_real_per_cm": ["80i"]}, {"point": "intermediate 1", "what": "an adduct", "molecules": "Si₂C₃H₁₀O₅F⁻ + H₃O⁺ + 2 H₂O", "free_energy_at_25_C_kJ_per_mol": {"ωB97M-V": 63.2, "PBE0-D3(BJ)": 64.1, "r²SCAN-D4": 51.4, "LC-ωPBE-D3(BJ)": 66.6, "ωB97M-V in C-PCM": 73.1}, "energy_without_thermal_terms_by_ωB97M-V_kJ_per_mol": -12.3, "centre": "Si2", "centre's_charge": 1.82, "centre's_neighbours": [{"atoms": "Si2–C5", "group": "CH₂(Si), which leaves", "length_ang": 1.875, "bond_order": 0.73, "charge": -1.12}, {"atoms": "Si2–O1", "group": "OH", "length_ang": 1.706, "bond_order": 0.64, "charge": -0.85, "hydrogen_bonds_accepted": 1, "angle_from_the_leaving_atom": 119}, {"atoms": "Si2–O3", "group": "OH", "length_ang": 1.675, "bond_order": 0.73, "charge": -0.91, "hydrogen_bonds_accepted": 0, "angle_from_the_leaving_atom": 123}, {"atoms": "Si2–F4", "group": "F", "length_ang": 1.73, "bond_order": 0.48, "charge": -0.66, "hydrogen_bonds_accepted": 0, "angle_from_the_leaving_atom": 93}, {"atoms": "Si2–O7", "group": "O(O)", "length_ang": 1.841, "bond_order": 0.45, "charge": -0.51, "hydrogen_bonds_accepted": 1, "angle_from_the_leaving_atom": 87}]}, {"point": "saddle 2", "what": "Between the two ends of its descents, C5–O7 forms, Si2–C5 breaks, O7–O8 breaks and H28 moves from O13 to O11.", "unstable_mode_per_cm": "536i", "that_mode_mostly_changes": ["O7–O8", "C5–O7"], "free_energy_at_25_C_kJ_per_mol": {"ωB97M-V": 151.2, "PBE0-D3(BJ)": 130.0, "r²SCAN-D4": 88.4, "LC-ωPBE-D3(BJ)": 175.4, "ωB97M-V in C-PCM": 157.6}, "energy_without_thermal_terms_by_ωB97M-V_kJ_per_mol": 82.1, "centre": "Si2", "centre's_charge": 1.9, "centre's_neighbours": [{"atoms": "Si2–C5", "group": "CH₂(Si), which leaves", "length_ang": 2.008, "bond_order": 0.48, "charge": -0.97}, {"atoms": "Si2–O1", "group": "OH", "length_ang": 1.677, "bond_order": 0.69, "charge": -0.88, "hydrogen_bonds_accepted": 1, "angle_from_the_leaving_atom": 122}, {"atoms": "Si2–O3", "group": "OH", "length_ang": 1.676, "bond_order": 0.7, "charge": -0.87, "hydrogen_bonds_accepted": 1, "angle_from_the_leaving_atom": 123}, {"atoms": "Si2–F4", "group": "F", "length_ang": 1.686, "bond_order": 0.53, "charge": -0.63, "hydrogen_bonds_accepted": 0, "angle_from_the_leaving_atom": 90}, {"atoms": "Si2–O7", "group": "O(O)", "length_ang": 1.698, "bond_order": 0.58, "charge": -0.52, "hydrogen_bonds_accepted": 0, "angle_from_the_leaving_atom": 69}], "other_changing_bonds": [{"atoms": "C5–O7", "length_ang": 2.113, "bond_order": 0.35}, {"atoms": "O7–O8", "length_ang": 1.796, "bond_order": 0.51}, {"atoms": "O11–H28", "length_ang": 1.568, "bond_order": 0.17}, {"atoms": "O13–H28", "length_ang": 1.026, "bond_order": 0.65}]}, {"point": "the products' complex", "molecules": "Si₂CH₇O₃F + C₂H₄O₂ + 3 H₂O", "free_energy_at_25_C_kJ_per_mol": {"ωB97M-V": -296.6, "PBE0-D3(BJ)": -295.0, "r²SCAN-D4": -294.3, "LC-ωPBE-D3(BJ)": -294.3, "ωB97M-V in C-PCM": -291.7}, "energy_without_thermal_terms_by_ωB97M-V_kJ_per_mol": -367.7, "centre": "Si2", "centre's_charge": 1.99, "centre's_neighbours": [{"atoms": "Si2–C5", "group": "CH₂(O)(Si), which leaves", "length_ang": 2.741, "bond_order": 0, "charge": -0.43}, {"atoms": "Si2–O1", "group": "OH", "length_ang": 1.609, "bond_order": 0.81, "charge": -0.94, "hydrogen_bonds_accepted": 0}, {"atoms": "Si2–O3", "group": "OH", "length_ang": 1.615, "bond_order": 0.8, "charge": -0.94, "hydrogen_bonds_accepted": 0}, {"atoms": "Si2–F4", "group": "F", "length_ang": 1.61, "bond_order": 0.62, "charge": -0.59, "hydrogen_bonds_accepted": 0}, {"atoms": "Si2–O7", "group": "O(C)", "length_ang": 1.639, "bond_order": 0.7, "charge": -0.74, "hydrogen_bonds_accepted": 1}]}], "barrier": {"at_25_C_kJ_per_mol": {"ωB97M-V": 151.2, "PBE0-D3(BJ)": 130.0, "r²SCAN-D4": 88.4, "LC-ωPBE-D3(BJ)": 175.4, "ωB97M-V in C-PCM": 157.6}, "range_over_the_methods_kJ_per_mol": 87.0, "that_range_as_percent_of_ωB97M-V's_barrier": 58, "by_ωB97M-V_it_runs": "from the separate reactants to saddle 2", "its_parts_by_ωB97M-V_kJ_per_mol": {"energy_in_a_vacuum": 79.3, "the_continuum": 2.9, "zero_point_energy": 8.4, "thermal_enthalpy": -4.8, "minus_T_times_entropy": 65.5}, "the_same_rise_by_the_structures'_B3LYP-D4_kJ_per_mol": 121.4}, "rates": [{"celsius": 25, "barrier_by_ωB97M-V_kJ_per_mol": 151.2, "log10_of_the_rate_per_second_with_1_mol_per_L_of_etchant": {"ωB97M-V": -13.7, "PBE0-D3(BJ)": -10.0, "r²SCAN-D4": -2.7, "LC-ωPBE-D3(BJ)": -17.9, "ωB97M-V in C-PCM": -14.8}, "log10_of_the_dilute_rate_constant_from_the_separate_reactants_by_ωB97M-V_L_per_mol_s": -13.7}, {"celsius": 80, "barrier_by_ωB97M-V_kJ_per_mol": 163.2, "log10_of_the_rate_per_second_with_1_mol_per_L_of_etchant": {"ωB97M-V": -11.3, "PBE0-D3(BJ)": -8.1, "r²SCAN-D4": -2.0, "LC-ωPBE-D3(BJ)": -14.9, "ωB97M-V in C-PCM": -12.2}}], "another_path": {"mechanism": "oxidation in several steps", "points": ["the reactants' complex", "saddle 1", "intermediate 1", {"point": "saddle 3", "what": "Between the two ends of its descents, H30 moves from O14 to O3 and H31 moves from O13 to O14.", "unstable_mode_per_cm": "420i", "that_mode_mostly_changes": ["O13–H31", "O14–H31"], "free_energy_at_25_C_kJ_per_mol": {"ωB97M-V": 80.4, "PBE0-D3(BJ)": 75.9, "r²SCAN-D4": 66.0, "LC-ωPBE-D3(BJ)": 78.9, "ωB97M-V in C-PCM": 93.8}, "energy_without_thermal_terms_by_ωB97M-V_kJ_per_mol": 21.7, "centre": "Si2", "centre's_charge": 1.82, "centre's_neighbours": [{"atoms": "Si2–C5", "group": "CH₂(Si), which leaves", "length_ang": 1.879, "bond_order": 0.74, "charge": -1.12}, {"atoms": "Si2–O1", "group": "OH", "length_ang": 1.692, "bond_order": 0.67, "charge": -0.87, "hydrogen_bonds_accepted": 1, "angle_from_the_leaving_atom": 122}, {"atoms": "Si2–O3", "group": "OH", "length_ang": 1.77, "bond_order": 0.55, "charge": -0.87, "hydrogen_bonds_accepted": 1, "angle_from_the_leaving_atom": 93}, {"atoms": "Si2–F4", "group": "F", "length_ang": 1.657, "bond_order": 0.59, "charge": -0.6, "hydrogen_bonds_accepted": 0, "angle_from_the_leaving_atom": 125}, {"atoms": "Si2–O7", "group": "O(O)", "length_ang": 1.844, "bond_order": 0.48, "charge": -0.55, "hydrogen_bonds_accepted": 0, "angle_from_the_leaving_atom": 85}], "other_changing_bonds": [{"atoms": "O3–H30", "length_ang": 1.487, "bond_order": 0.21}, {"atoms": "O13–H31", "length_ang": 1.277, "bond_order": 0.36}, {"atoms": "O14–H30", "length_ang": 1.044, "bond_order": 0.62}, {"atoms": "O14–H31", "length_ang": 1.152, "bond_order": 0.48}]}, {"point": "intermediate 2", "what": "an adduct", "molecules": "Si₂C₃H₁₁O₅F + 3 H₂O", "free_energy_at_25_C_kJ_per_mol": {"ωB97M-V": 57.6, "PBE0-D3(BJ)": 58.8, "r²SCAN-D4": 52.3, "LC-ωPBE-D3(BJ)": 60.7, "ωB97M-V in C-PCM": 62.9}, "energy_without_thermal_terms_by_ωB97M-V_kJ_per_mol": -9.0, "centre": "Si2", "centre's_charge": 1.82, "centre's_neighbours": [{"atoms": "Si2–C5", "group": "CH₂(Si), which leaves", "length_ang": 1.866, "bond_order": 0.77, "charge": -1.12}, {"atoms": "Si2–O1", "group": "OH", "length_ang": 1.671, "bond_order": 0.71, "charge": -0.88, "hydrogen_bonds_accepted": 1, "angle_from_the_leaving_atom": 121}, {"atoms": "Si2–O3", "group": "OH₂", "length_ang": 1.885, "bond_order": 0.42, "charge": -0.72, "hydrogen_bonds_accepted": 0, "angle_from_the_leaving_atom": 92}, {"atoms": "Si2–F4", "group": "F", "length_ang": 1.637, "bond_order": 0.61, "charge": -0.59, "hydrogen_bonds_accepted": 0, "angle_from_the_leaving_atom": 124}, {"atoms": "Si2–O7", "group": "O(O)", "length_ang": 1.808, "bond_order": 0.52, "charge": -0.54, "hydrogen_bonds_accepted": 0, "angle_from_the_leaving_atom": 88}], "imaginary_modes_counted_as_real_per_cm": ["53i"]}, {"point": "saddle 4", "what": "Between the two ends of its descents, C5–O7 forms, Si2–C5 breaks, O7–O8 breaks, H15 moves from O1 to O11, H29 moves from O13 to O1, H30 moves from O3 to O14 and H31 moves from O14 to O13.", "unstable_mode_per_cm": "522i", "that_mode_mostly_changes": ["O7–O8", "C5–O7"], "free_energy_at_25_C_kJ_per_mol": {"ωB97M-V": 155.7, "PBE0-D3(BJ)": 131.8, "r²SCAN-D4": 91.9, "LC-ωPBE-D3(BJ)": 179.1, "ωB97M-V in C-PCM": 161.4}, "energy_without_thermal_terms_by_ωB97M-V_kJ_per_mol": 100.3, "centre": "Si2", "centre's_charge": 1.91, "centre's_neighbours": [{"atoms": "Si2–C5", "group": "CH₂(O)(Si), which leaves", "length_ang": 1.998, "bond_order": 0.48, "charge": -0.95}, {"atoms": "Si2–O1", "group": "OH", "length_ang": 1.647, "bond_order": 0.75, "charge": -0.9, "hydrogen_bonds_accepted": 1, "angle_from_the_leaving_atom": 119}, {"atoms": "Si2–O3", "group": "OH₂", "length_ang": 1.784, "bond_order": 0.5, "charge": -0.73, "hydrogen_bonds_accepted": 0, "angle_from_the_leaving_atom": 90}, {"atoms": "Si2–F4", "group": "F", "length_ang": 1.631, "bond_order": 0.61, "charge": -0.59, "hydrogen_bonds_accepted": 0, "angle_from_the_leaving_atom": 128}, {"atoms": "Si2–O7", "group": "O(C)(O)", "length_ang": 1.691, "bond_order": 0.62, "charge": -0.52, "hydrogen_bonds_accepted": 0, "angle_from_the_leaving_atom": 68}], "other_changing_bonds": [{"atoms": "O3–H30", "length_ang": 1.038, "bond_order": 0.62}, {"atoms": "C5–O7", "length_ang": 2.09, "bond_order": 0.37}, {"atoms": "O7–O8", "length_ang": 1.84, "bond_order": 0.48}, {"atoms": "O14–H30", "length_ang": 1.499, "bond_order": 0.2}], "other_imaginary_modes_counted_as_real_per_cm": ["44i"]}, "the products' complex"], "barrier_at_25_C_kJ_per_mol": {"ωB97M-V": 155.7, "PBE0-D3(BJ)": 131.8, "r²SCAN-D4": 91.9, "LC-ωPBE-D3(BJ)": 179.1, "ωB97M-V in C-PCM": 161.4}}, "net_reaction": {"about": "That bond's reaction with the neutral reagent, between separate molecules in the continuum with no explicit water, each at 1 mol/L but for water, which is pure. The path's own products may differ from these, as by taking up water. Against eight measured equilibria, ωB97M-V's net reactions are 28 kJ/mol (109%) too favourable for the four in which HF replaces a borate's OH, and 6 (47%) off on average for the rest.", "smiles": "CC(=O)OO + O[Si](O)(F)C[SiH3] >> CC(=O)O + O[Si](O)(F)OC[SiH3]", "free_energy_at_25_C_kJ_per_mol": {"ωB97M-V": -302.4, "PBE0-D3(BJ)": -293.4, "r²SCAN-D4": -290.5, "LC-ωPBE-D3(BJ)": -300.5, "CCSD(T)": -309.1, "ωB97M-V in C-PCM": -302.1}, "energy_without_thermal_terms_by_ωB97M-V_kJ_per_mol": -311.7}, "other_saddles_or_held_points": {"about": "These are the structures' own B3LYP-D4 energies, with no thermal terms, above the reactants' complex. None is on the paths above.", "list": [{"between": ["the reactants' complex", "an adduct"], "is_a_saddle": true, "energy_kJ_per_mol": 48.5, "changing_bonds_ang": ["Si–O 2.64"]}, {"between": ["an adduct", "a side reaction's product"], "is_a_saddle": true, "energy_kJ_per_mol": 89.7, "changing_bonds_ang": ["O–Si 1.94", "O–H 1.05", "O–H 1.47"]}, {"between": ["an adduct", "an adduct"], "is_a_saddle": true, "energy_kJ_per_mol": 97.0, "changing_bonds_ang": ["O–H 1.50", "O–H 3.88", "O–H 1.04"]}, {"between": ["the reactants' complex", "the products' complex"], "is_a_saddle": true, "energy_kJ_per_mol": 120.5, "changing_bonds_ang": ["Si–C 2.02", "C–O 2.14", "O–O 1.79"]}]}, "starts_in_the_search": 7018, "series": ["Si–CH₂SiH₃, with OH or F on the centre, in which what changes is the number of F groups on the centre", "Si(OH)₂F–CH₂SiH₃ with each etchant"], "structures_ang": {"the separate cluster": ["O 1.239 -0.969 -1.337", "Si 0.697 -0.942 0.206", "O -0.572 -1.939 0.470", "F 1.916 -1.478 1.137", "C 0.239 0.766 0.675", "Si -1.131 1.597 -0.307", "H 1.563 -1.793 -1.733", "H -0.510 -2.887 0.274", "H -0.060 0.757 1.738", "H 1.142 1.397 0.601", "H -0.752 1.716 -1.737", "H -1.381 2.959 0.229", "H -2.391 0.817 -0.216"], "the reactants' complex": ["O 0.477 -0.977 -1.048", "Si -0.740 -1.497 -0.104", "O -1.029 -0.528 1.185", "F -0.292 -2.926 0.533", "C -2.249 -1.722 -1.124", "Si -3.035 -0.204 -1.904", "O -1.351 2.106 1.070", "O -0.901 2.268 -0.278", "C 0.448 2.297 -0.398", "C 0.842 2.526 -1.824", "O 1.201 2.158 0.544", "O 0.345 -0.894 3.372", "O 2.768 -0.113 0.101", "O 2.709 -1.724 2.341", "H 1.347 -0.700 -0.662", "H -0.503 -0.657 2.040", "H -2.000 -2.422 -1.941", "H -3.016 -2.215 -0.501", "H -2.071 0.504 -2.782", "H -3.515 0.739 -0.864", "H -4.199 -0.616 -2.730", "H -1.308 1.107 1.172", "H 1.199 3.564 -1.913", "H 0.001 2.369 -2.511", "H 1.674 1.851 -2.069", "H 0.506 -0.059 3.838", "H 1.237 -1.194 3.052", "H 2.478 0.803 0.293", "H 3.570 -0.032 -0.437", "H 2.793 -1.178 1.524", "H 2.615 -2.636 2.025"], "saddle 1": ["O 0.758 2.428 1.201", "Si 0.879 1.915 -0.369", "O -0.455 2.120 -1.356", "F 1.677 3.301 -0.861", "C 2.177 0.670 -0.842", "Si 3.408 0.283 0.516", "O -0.159 0.169 0.283", "O -1.465 0.437 0.818", "C -1.756 -0.278 1.940", "C -0.713 -1.191 2.495", "O -2.868 -0.095 2.393", "O -0.710 -1.562 -1.308", "O -2.865 -2.693 -0.174", "O -1.373 0.225 -3.148", "H 0.369 1.824 1.847", "H -0.462 2.968 -1.827", "H 1.740 -0.284 -1.175", "H 2.740 1.082 -1.697", "H 2.736 -0.325 1.693", "H 4.106 1.515 0.969", "H 4.439 -0.673 0.032", "H -3.495 -1.995 0.065", "H -1.098 -1.650 3.412", "H 0.209 -0.628 2.699", "H -0.464 -1.967 1.756", "H -1.523 -2.003 -0.933", "H -0.391 -0.687 -0.501", "H -1.002 -1.028 -2.103", "H -2.595 -3.075 0.677", "H -1.038 0.948 -2.565", "H -0.810 0.250 -3.937"], "intermediate 1": ["O -0.731 -0.738 1.626", "Si 0.079 0.762 1.698", "O 1.689 0.747 2.162", "F -0.453 0.962 3.332", "C -0.800 2.311 1.111", "Si -2.653 2.137 0.940", "O 0.609 0.519 -0.049", "O 1.299 -0.736 -0.223", "C 2.273 -0.712 -1.141", "C 2.669 0.591 -1.750", "O 2.763 -1.804 -1.408", "O -1.307 -2.165 -0.406", "O 0.714 -3.705 -0.880", "O -1.130 -0.177 -2.035", "H -1.176 -0.987 2.449", "H 1.812 0.831 3.118", "H -0.614 3.107 1.852", "H -0.409 2.665 0.143", "H -3.281 1.672 2.205", "H -3.010 1.164 -0.126", "H -3.281 3.438 0.582", "H -0.563 0.299 -1.381", "H 2.901 1.321 -0.962", "H 1.826 0.994 -2.330", "H 3.535 0.433 -2.403", "H -1.073 -1.635 0.448", "H -0.516 -2.785 -0.610", "H 1.494 -3.136 -1.070", "H 0.603 -4.265 -1.665", "H -1.949 0.338 -2.091", "H -1.321 -1.448 -1.136"], "saddle 2": ["O -1.839 -0.387 0.116", "Si -0.990 0.558 1.211", "O 0.068 -0.293 2.193", "F -2.232 0.581 2.352", "C -1.031 2.564 1.134", "Si 0.035 3.783 0.203", "O 0.176 1.151 0.129", "O 1.151 -0.182 -0.575", "C 1.086 -0.299 -1.857", "C 0.422 0.759 -2.687", "O 1.587 -1.323 -2.383", "O -1.187 -2.962 -0.639", "O 1.354 -3.204 -0.638", "O 1.990 -2.172 1.618", "H -2.729 -0.627 0.415", "H -0.328 -0.632 3.009", "H -2.084 2.688 0.828", "H -0.909 2.743 2.216", "H 1.468 3.659 0.562", "H -0.386 5.166 0.573", "H -0.132 3.663 -1.265", "H 1.309 -1.477 1.805", "H 0.825 1.750 -2.436", "H -0.652 0.777 -2.449", "H 0.562 0.545 -3.753", "H -1.370 -2.026 -0.375", "H 0.322 -3.185 -0.613", "H 1.586 -2.492 -1.338", "H 1.647 -2.825 0.275", "H 1.935 -2.795 2.360", "H -1.656 -3.508 0.011"], "the products' complex": ["O -1.405 2.150 1.821", "Si -2.239 1.017 1.039", "O -2.305 -0.442 1.728", "F -3.771 1.511 1.042", "C -2.321 0.148 -1.558", "Si -1.383 -1.475 -1.839", "O -1.731 0.964 -0.518", "O 1.600 -0.275 0.628", "C 2.199 -0.569 -0.413", "C 2.873 -1.890 -0.621", "O 2.265 0.250 -1.436", "O -0.069 -1.797 2.175", "O 1.218 2.267 1.549", "O 0.637 2.264 -1.227", "H -0.407 2.206 1.766", "H -1.463 -0.954 1.911", "H -3.380 -0.062 -1.330", "H -2.311 0.744 -2.485", "H -1.332 -2.278 -0.595", "H -2.103 -2.236 -2.893", "H -0.002 -1.196 -2.296", "H -0.231 1.840 -1.039", "H 2.204 -2.516 -1.235", "H 3.813 -1.764 -1.175", "H 3.048 -2.389 0.340", "H 0.215 -1.731 3.100", "H 0.628 -1.333 1.657", "H 1.450 1.348 1.273", "H 1.764 2.470 2.323", "H 1.654 1.064 -1.317", "H 0.885 2.665 -0.373"], "saddle 3": ["O 0.318 0.528 -0.860", "Si -1.090 0.418 0.073", "O -0.855 2.048 0.722", "F -2.436 0.942 -0.738", "C -1.083 -0.364 1.782", "Si 0.564 -1.049 2.343", "O -1.443 -1.286 -0.537", "O -1.510 -1.345 -1.976", "C -2.722 -1.702 -2.441", "C -2.725 -1.728 -3.942", "O -3.672 -1.960 -1.729", "O 4.344 -0.050 0.917", "O 2.554 1.742 -0.004", "O 1.307 2.820 1.767", "H 0.508 -0.248 -1.408", "H -1.019 2.751 0.074", "H -1.792 -1.207 1.817", "H -1.411 0.375 2.530", "H 1.562 0.030 2.565", "H 0.415 -1.786 3.627", "H 1.134 -1.993 1.346", "H 1.464 2.390 2.625", "H -1.723 -1.577 -4.363", "H -3.396 -0.930 -4.295", "H -3.136 -2.692 -4.277", "H 4.019 -0.466 1.732", "H 4.483 -0.791 0.305", "H 3.197 1.058 0.327", "H 1.784 1.243 -0.397", "H 0.370 2.504 1.432", "H 1.991 2.324 0.983"], "intermediate 2": ["O 0.640 0.089 -0.300", "Si -0.756 -0.137 0.589", "O -0.695 1.683 1.076", "F -2.140 0.269 -0.186", "C -0.681 -0.676 2.374", "Si 0.989 -1.304 2.947", "O -0.950 -1.875 0.127", "O -1.258 -2.105 -1.261", "C -0.191 -2.441 -2.010", "C -0.614 -2.867 -3.383", "O 0.955 -2.395 -1.601", "O -1.079 3.363 -0.890", "O 0.640 1.895 -2.391", "O 1.370 2.593 2.446", "H 1.004 -0.741 -0.667", "H 0.104 2.001 1.595", "H -1.397 -1.497 2.541", "H -0.975 0.153 3.036", "H 2.034 -0.253 2.828", "H 0.925 -1.716 4.374", "H 1.430 -2.474 2.146", "H 2.041 1.902 2.576", "H -1.663 -2.620 -3.585", "H -0.479 -3.959 -3.452", "H 0.046 -2.391 -4.121", "H -0.713 4.243 -0.712", "H -0.463 2.947 -1.548", "H 0.228 1.457 -3.151", "H 0.677 1.205 -1.686", "H -0.857 2.361 0.340", "H 1.827 3.290 1.948"], "saddle 4": ["O 0.300 0.669 -0.962", "Si -0.750 0.161 0.201", "O -1.067 1.778 0.883", "F -2.287 0.108 -0.341", "C -0.034 -0.433 1.969", "Si 0.628 -2.096 2.519", "O -0.465 -1.505 0.227", "O -0.875 -2.437 -1.306", "C 0.036 -2.373 -2.219", "C -0.104 -3.412 -3.312", "O 0.976 -1.558 -2.236", "O -2.408 3.474 -0.508", "O 2.352 2.392 -0.261", "O 0.857 3.108 1.861", "H 0.670 -0.108 -1.467", "H -1.615 2.430 0.318", "H -0.872 -0.135 2.619", "H 0.796 0.296 2.004", "H 1.762 -2.537 1.673", "H 1.143 -1.957 3.912", "H -0.432 -3.131 2.545", "H 1.191 2.737 2.693", "H -1.108 -3.853 -3.335", "H 0.629 -4.210 -3.108", "H 0.142 -2.958 -4.283", "H -2.168 3.436 -1.449", "H -3.363 3.299 -0.487", "H 3.145 1.862 -0.088", "H 1.674 1.748 -0.574", "H -0.298 2.310 1.335", "H 1.545 2.897 1.174"]}, "run_times": ["search by a learned potential (OrbMol-v2) plus a model of solvation (31 atoms): 1,284 s on 32 vCPUs (Intel Xeon).", "convergence of saddles, with the descents to their ends, by B3LYP-D4 in C-PCM water, in PySCF, 16 runs (31 atoms): 92 to 1,874 s each on 16 vCPUs (AMD EPYC, Intel Xeon).", "relaxation of the lowest candidates by B3LYP-D4 in C-PCM water, in PySCF, 4 runs (31 atoms): 516 to 681 s each on 16 vCPUs (AMD EPYC).", "vibrations by B3LYP-D4 in C-PCM water, in PySCF, 8 runs (31 atoms): 638 to 1,041 s each on 32 vCPUs (AMD EPYC, Intel Xeon).", "def2-TZVPD single points in PySCF, in four functionals in SMD water, and in ωB97M-V also in C-PCM and a vacuum, 9 runs (31 atoms): 961 to 1,582 s each on 8 vCPUs (AMD EPYC, Intel Xeon).", "search by a learned potential (OrbMol-v2) plus a model of solvation, 3 runs (13 to 18 atoms): 39 to 634 s each on 16 vCPUs (AMD EPYC).", "relaxation of the lowest candidates by B3LYP-D4 in C-PCM water, in PySCF, 5 runs (8 to 18 atoms): 30 to 253 s each on 4 vCPUs (AMD EPYC, Intel Xeon).", "vibrations by B3LYP-D4 in C-PCM water, in PySCF, 3 runs (8 to 13 atoms): 50 to 311 s each on 4 vCPUs (AMD EPYC).", "vibrations by B3LYP-D4 in C-PCM water, in PySCF, 2 runs (14 to 18 atoms): 136 to 214 s each on 16 vCPUs (AMD EPYC).", "search by a learned potential (OrbMol-v2) plus a model of solvation, 2 runs (8 to 9 atoms): 22 to 279 s each on 4 vCPUs (AMD EPYC).", "def2-TZVPD single points in PySCF, in four functionals in SMD water, and in ωB97M-V also in C-PCM and a vacuum, 5 runs (8 to 18 atoms): 44 to 325 s each on 4 vCPUs (AMD EPYC)."]}